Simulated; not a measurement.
{"step": "Ru(Me-amd)2(CO)2* → Ru(CH3NC(CH3)NCH2)(Me-amd)(CO)2* + H*", "covered_by": "Al*, 24 in the cell, or 14.9 a nm²", "abbreviations": {"Me-amd": "N,N'-dimethylacetamidinate, C4H9N2"}, "face": "RuAl(100)", "about": "Part of a network of reactions for the thermal atomic layer deposition of RuAl on itself. The slab was cut from the crystal at rev-vdW-DF2's lattice (a = 2.993 Å), and is 8.8 Å thick, with its lowest 57% of atoms held and Al outermost. In rev-vdW-DF2 it had the lowest surface energy of 8 endings of 5 low-index faces that aren't polar, each in its smallest cell, at chemical potentials midway between those of the film's equilibria with its two neighbouring solids. In rev-vdW-DF2's tests of this slab with Cl, CO and an adatom, a finer k-mesh than the energies' moved an energy of adsorption by up to 0.02 eV (0.9%), a wider cell (where the site was the same) by 0.02 eV (0.9%), and more held layers by 0.02 eV (1.2%), where the percentages are of those energies' mean size.", "method": "Plane-wave PAW DFT in our DFT code. rev-vdW-DF2 made the structures and vibrations, from starts that learned potentials proposed, and r²SCAN+rVV10, optB88-vdW and RPBE are single points on those structures. optB88-vdW is close kin to rev-vdW-DF2, so their agreement shows little. RPBE has no dispersion, so it binds large fragments too weakly, to the slab and to each other. A star marks what is adsorbed. Energies are electronic, with no zero-point energy unless they say so. PET-MAD ran with D3 dispersion. The slab is Al72Ru54, with its lowest 72 atoms held, in a cell of 1.61 nm² by 30 Å, with a dipole correction. Its k-mesh is 2×2 shifted for structures and 3×3 for energies, which are extrapolated from a Gaussian smearing of 0.2 eV. Each energy had a search for lower electronic states. rev-vdW-DF2's also tested for a magnet, and the other methods have spin only where it found one. In a bond or a structure the slab's atoms are marked (s) and the layer's (l), and z is from the slab's highest atom under the layer alone. Atoms count as bonded within 1.22 times the sum of their covalent radii plus 0.1 Å, and hollows of different stacking aren't told apart. Wavenumbers are with the slab held still, so by the reduced mass the stretch of a bond to one of its atoms is too low, by up to about half where that atom is much the lighter. The layer is held still too, so the stretch of a heavy atom's bond to one of its light atoms can be several times too low. The layer serves as the surface. Its atoms stay near their places in the lowest arrangement found in which all touch the slab, and none of the slab's moves by over about 1.8 Å. Each energy is taken against that layer alone. Whatever the equation names is added to the whole layer. Whether such a layer would form, or last at a process's temperature, isn't tested here. Each reactant and product is at its lowest found, in a cell of its own with the whole layer.", "the_layer_alone_in_rev-vdW-DF2": {"copies_by_their_bonds": {"Al to 4 Al and 1 Ru": 12, "Al to 4 Al": 6, "no bond to the slab": 6}, "contacts_of_bonding_length_between_copies": {"Al–Al": 60}}, "search": "The learned potential PET-MAD began 18 scans and 40 guesses with the bonds half made, and refined the lowest. DFT tried 2 of its lowest paths, and a lower one may exist. Moves between sites are taken to be faster than the step.", "known_errors": ["Against 15 barriers of small molecules on Ru, Rh, Ir and NiAl, derived from measurements (three are those of functionals that match molecular beams, one of them RPBE), the mean absolute error was 0.41 eV (46% of the mean size) in rev-vdW-DF2, 0.50 (55%) in r²SCAN+rVV10, 0.35 (39%) in optB88-vdW and 0.16 (18%) in RPBE. On average rev-vdW-DF2 put the 7 from the gas 0.56 eV (77%) too low, the 5 splittings on the surface 0.29 eV (31%) too low and the 3 recombinations 0.28 eV (22%) too high. In rev-vdW-DF2, 29 differences between them of over 0.2 eV (0.87 on average) were 58% off, and 86% had the right sign. So rev-vdW-DF2 missed our pass mark (0.2 eV and 25%, with differences under 50% off and 85% right in sign). RPBE met it. Trends between faces are barely tested. No measured case had a halogen, a precursor or a large ligand, or was on Mo or a silicide.", "In all 26 whole reactions that were checked against tabulated enthalpies (of metal halides, carbonyls and RuO₄), all four methods put the way from the gaseous precursor to the film too far uphill, by a mean 1.6 to 1.9 eV a molecule (47% to 57% of the mean size). Their spread doesn't show this error, and how it's shared among the steps is unknown.", "That check is of clean faces. Among spectators only two values were checked, water's binding among O on Ru and CO's barrier to burning among O on Rh (with 0.44 of a layer, against the measured 0.5), and the mean absolute error was 0.18 eV (20% of the mean size) in rev-vdW-DF2, 0.33 (37%) in r²SCAN+rVV10, 0.18 (21%) in optB88-vdW and 0.27 (30%) in RPBE. These are too few for a pass.", "A lower arrangement may exist. A fragment that is no step's reactant has seldom had such a start.", "Of 161 random states and tops on covered faces, a search twice as long from another seed found one lower by over 0.1 eV for 29 (18%), by 1.12 eV at most, and only a higher one for 25. It found one for 1 of the 2 that had none.", "In 14 random cases with no spin in the narrower cells, VASP's r²SCAN+rVV10 gave the saddles' heights over their two ends within 0.008 eV of this program's on average (1.0% of their mean size), and 0.04 eV at worst."], "outcome": "The top is a saddle that was converged on DFT's forces, with a negative curvature along its mode. DFT relaxations from its two sides gave the structures before and after it. Those could stop at 0.05 eV/Å, so either may be a shelf and no true minimum.", "top_above_the_reactants_eV": {"covered": {"rev-vdW-DF2": 1.53, "r²SCAN+rVV10": 1.67, "optB88-vdW": 1.54, "RPBE": 1.59, "range": "0.14 eV, 9% of their mean size (0.14 eV without RPBE)"}, "clean": {"rev-vdW-DF2": 1.59, "r²SCAN+rVV10": 1.66, "optB88-vdW": 1.7, "RPBE": 1.6}}, "top_above_the_free_molecule_eV": {"covered": {"rev-vdW-DF2": -0.7, "r²SCAN+rVV10": -0.84, "optB88-vdW": -0.99, "RPBE": 1.72, "range": "2.71 eV, 255% of their mean size (0.29 eV without RPBE)", "signs": "differ, but only by RPBE's"}, "clean": {"rev-vdW-DF2": -0.6, "r²SCAN+rVV10": -0.57, "optB88-vdW": -0.73, "RPBE": 1.53}}, "rise_of_the_top_from_the_clean_face_eV": {"rev-vdW-DF2": -0.1, "r²SCAN+rVV10": -0.27, "optB88-vdW": -0.26, "RPBE": 0.19, "range": "0.46 eV, 224% of their mean size (0.17 eV without RPBE)", "signs": "differ, but only by RPBE's"}, "rates": {"about": "By transition-state theory, at kT/h over the highest in free energy of the top and the two sides, with no tunnelling, diffusion or count of equivalent paths. Where two fragments meet, a constant is per site, and is to be multiplied by both coverages. The adsorbate's atoms vibrate harmonically on a rigid slab, with imaginary modes and those under 50 cm⁻¹ raised to that, which understates the entropy of what is loosely bound. They leave out the layer's own vibrations and the entropy of its arrangements. The products apart have no energy here, so no rise to them is counted.", "°C": [200, 300, 400], "forward": {"rev-vdW-DF2_zero_point_change_to_the_top_eV": -0.24, "rev-vdW-DF2_prefactor_over_the_top_at_300_°C_per_s": "4.0e+12", "log10_rate_constant_per_s": {"rev-vdW-DF2": [-1.3, 1.2, 3.0], "r²SCAN+rVV10": [-2.8, 0.0, 1.9], "optB88-vdW": [-1.3, 1.2, 2.9], "RPBE": [-1.9, 0.7, 2.5], "range": [1.5, 1.2, 1.1], "range_without_RPBE": [1.5, 1.2, 1.1]}}, "from_the_gas": {"about": "Of an ideal gas that is trapped at every collision, and then either leaves or takes this step, on 15 sites a nm².", "collisions_per_site_and_s_at_10_Pa": [4500.0, 4100.0, 3700.0], "log10_chance_per_collision": {"rev-vdW-DF2": [-1.0, -2.5, -3.6], "r²SCAN+rVV10": [-0.1, -1.3, -2.5], "optB88-vdW": [0.0, -0.3, -1.4], "RPBE": [-26.7, -23.8, -21.7], "range": [26.7, 23.5, 20.3], "range_without_RPBE": [1.0, 2.2, 2.2]}}}, "in_rev-vdW-DF2": {"apart": {"Ru(Me-amd)2(CO)2*": "Ru to 2 Al; N to 1 Al (×2); C to 3 Al; O to 2 Al"}, "along_the_path": {"before": {"eV_against_the_top_on_the_structures_mesh": -1.54, "parting_C17–H20_Å": 1.1, "bonded": "Ru to 2 Al; N to 1 Al (×2); C to 3 Al; O to 2 Al"}, "top": {"eV_against_the_top_on_the_structures_mesh": 0.0, "parting_C17–H20_Å": 1.94, "bonded": "Ru to 2 Al; N to 1 Al (×2); H to 2 Al; C to 3 Al; O to 2 Al"}, "after": {"eV_against_the_top_on_the_structures_mesh": -0.99, "parting_C17–H20_Å": 2.81, "bonded": "Ru to 2 Al; N to 1 Al (×2); C to 1 Al; H to 2 Al; C to 3 Al; O to 2 Al"}}, "at_the_top": {"bonds_to_the_slab_Å": {"Ru1–Al(l)": [2.91, 2.99], "N12–Al(l)": [1.98], "H20–Al(l)": [1.77, 1.92], "N27–Al(l)": [1.98], "C32–Al(l)": [2.01, 2.06, 2.08], "O33–Al(l)": [1.82, 1.88]}, "own_bonds_Å": {"Ru1–N6": 2.08, "C2–N6": 1.44, "N6–C7": 1.29, "C7–C8": 1.49, "Ru1–N12": 2.19, "C7–N12": 1.42, "N12–C13": 1.47, "Ru1–N21": 2.1, "C17–N21": 1.34, "N21–C22": 1.33, "C22–C23": 1.48, "Ru1–N27": 2.18, "C22–N27": 1.42, "N27–C28": 1.47, "Ru1–C32": 2.17, "C32–O33": 1.54, "Ru1–C34": 1.88, "C34–O35": 1.17}, "bader_charge_e": -4.23, "bader_charges_e": {"Ru1": 0.99, "C2": 0.36, "N6": -1.13, "C7": 0.97, "C8": 0.01, "N12": -1.27, "C13": 0.32, "C17": 0.42, "N21": -1.22, "C22": 0.83, "C23": -0.0, "N27": -1.27, "C28": 0.33, "C32": -1.47, "O33": -1.38, "C34": 0.83, "O35": -1.15}, "work_function_eV": {"the_layer_alone": 4.27, "with_it": 3.79}, "wavenumbers_cm-1": "561i 39 49 51 57 67 70 87 94 105 119 133 136 140 167 186 189 199 208 218 227 245 269 279 295 305 317 329 336 348 388 411 451 461 477 500 523 534 535 547 551 566 572 605 623 629 716 727 767 778 781 923 937 968 1002 1040 1060 1084 1100 1104 1119 1122 1139 1144 1154 1158 1254 1257 1285 1331 1350 1383 1389 1400 1401 1408 1410 1419 1423 1434 1435 1439 1440 1444 1447 1473 1654 1919 2654 2905 2910 2913 2914 2957 2972 2980 2980 2991 3007 3014 3016 3016 3027 3048 3133", "structure_Å": "Ru1 0.00 0.00 5.92; C2 1.75 -2.70 6.31; H3 1.44 -3.16 5.35; H4 2.78 -3.03 6.53; H5 1.08 -3.07 7.09; N6 1.63 -1.27 6.20; C7 2.59 -0.42 6.05; C8 4.06 -0.64 6.06; H9 4.33 -1.62 6.47; H10 4.57 0.14 6.65; H11 4.45 -0.57 5.03; N12 2.01 0.84 5.73; C13 2.49 2.00 6.49; H14 2.36 1.83 7.57; H15 3.55 2.23 6.28; H16 1.89 2.88 6.21; C17 -1.81 2.48 5.00; H18 -2.81 2.91 4.91; H19 -0.96 3.16 5.09; H20 -1.62 1.98 3.14; N21 -1.64 1.22 5.45; C22 -2.58 0.28 5.51; C23 -4.03 0.47 5.30; H24 -4.27 0.58 4.21; H25 -4.61 -0.39 5.66; H26 -4.40 1.39 5.79; N27 -1.93 -0.97 5.66; C28 -2.52 -1.92 6.61; H29 -1.86 -2.80 6.69; H30 -3.50 -2.28 6.27; H31 -2.62 -1.46 7.60; C32 0.18 -0.28 3.78; O33 1.59 -0.82 3.45; C34 -0.20 0.28 7.77; O35 -0.31 0.47 8.91; Al(l) 1.80 1.02 3.76; Al(l) -1.33 -1.60 3.88; Al(l) -2.60 2.71 1.84; Al(l) -0.60 0.69 2.14; Al(l) 1.60 -1.56 1.78"}}, "notes": ["Ru(Me-amd)2(CO)2* is bound differently on the clean face (Ru to 1 Al; N to 1 Al; O to 1 Al (×2); C to 1 Al), so the two faces' values are of unlike states.", "The two faces' tops are bound in unlike ways, so their difference includes a change of path.", "In RPBE the reactant lies above the free molecule at this structure, so barriers and rates from that state mean little there."], "doubts": ["Some of these results are doubtful; see the notes after them."], "notes_on_the_results": {"doubts": ["Ru(Me-amd)2(CO)2* moves an atom of the slab or the layer by 1.14 Å, so it doesn't simply lie on the face as that was cut.", "The top moves an atom of the slab or the layer by 1.0 Å, so it doesn't simply lie on the face as that was cut.", "The layer itself may not last. In rev-vdW-DF2 a structure of it in which a copy rose out of contact with the slab lay 0.27 eV lower, and was set aside."]}, "run_times": ["a search for a fragment's layers with the learned potential PET-MAD (162 atoms): 1,801 s on 16 vCPUs (AMD EPYC).", "anneals by molecular dynamics, and relaxations with a learned potential, and not DFT (150 atoms): 136 s on one shared H100.", "relaxations with a learned potential, and not DFT (150 atoms): 1 s on one shared H100.", "rev-vdW-DF2 relaxation of a slab in our DFT code, 5 runs (150 atoms): 68 to 233 s each on 16 vCPUs (AMD EPYC, Intel Xeon).", "rev-vdW-DF2 single point on a slab in our DFT code, with a search for lower electronic states, 3 runs (150 atoms): 82 to 552 s each on 16 vCPUs (AMD EPYC, Intel Xeon).", "a search for a fragment's poses with the learned potential PET-MAD (185 atoms): 2,981 s on 16 vCPUs (AMD EPYC).", "a search for a step's saddles with the learned potential PET-MAD (185 atoms): 3,381 s on 16 vCPUs (AMD EPYC).", "rev-vdW-DF2 search for a saddle and its ends in our DFT code, with the learned potential PET-MAD choosing the steps (185 atoms): 3,255 s on 16 vCPUs (AMD EPYC).", "r²SCAN+rVV10 single point on a slab in our DFT code, with a search for lower electronic states, 2 runs (150 to 185 atoms): 372 to 655 s each on 16 vCPUs (AMD EPYC, Intel Xeon).", "optB88-vdW single point on a slab in our DFT code, with a search for lower electronic states, 2 runs (150 to 185 atoms): 126 to 132 s each on 16 vCPUs (AMD EPYC, Intel Xeon).", "RPBE single point on a slab in our DFT code, with a search for lower electronic states, 2 runs (150 to 185 atoms): 90 to 197 s each on 16 vCPUs (Intel Xeon).", "a run of our DFT code that needed more memory (185 atoms): 330 s on 16 vCPUs (AMD EPYC).", "rev-vdW-DF2 single point on a slab in our DFT code, with a search for lower electronic states (185 atoms): 792 s on 32 vCPUs (Intel Xeon).", "rev-vdW-DF2 force constants of an adsorbate by finite differences in our DFT code, 6 runs (185 atoms): 1,213 to 2,532 s each on 16 vCPUs (AMD EPYC, Intel Xeon)."]}